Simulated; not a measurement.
{"property": "core-level binding energies and their shifts (XPS)", "surface": "Si(100)-(2×1), with one F on each dimer atom", "species": "Hhfac (hexafluoroacetylacetone (enol)), after a reaction on the surface. 1 of its O is bonded to 1 Si of the surface; 1 of its C is bonded to 1 Si of the surface. It has gone into one of the slab's bonds. Within the adsorbate 1 O–H bond opened and 1 O–H bond formed. Within the slab 1 Si–Si bond opened.", "structure_from": "r²SCAN+rVV10 in our DFT code relaxed it, after a search with a learned potential. That search was for the whole adsorbate and met this product on the way, so other products may lie lower, and the barrier to it wasn't calculated. In that functional it lies at -1.59 eV from the clean slab and the free adsorbate.", "series": ["Core levels of the products of the adsorption of Hhfac on Si(100), changing how the surface is ended"], "slab": "The slab was cut from the bulk crystal, with 7 atomic layers and an H-capped back. The lowest 2 layers and their H are held. Here its cell has 56 Si, 18 H, 14 F, 2 O and 5 C in all, on 1.18 nm², which makes 0.85 of the added species per nm².", "definition": "A binding energy is the energy that takes one electron out of that atom's core shell, with the other electrons relaxed and the nuclei held, as in the main line of an X-ray photoelectron spectrum (XPS). It counts from the clean face's vacuum level, with the substrate's own lines held where they are on the clean face, as spectra are aligned in practice. A measured spectrum counts from the sample's Fermi level, and so lies several eV lower, so it's the distances between the lines here, the substrate's included, that compare with one. A shift is this line less the other, so that a positive one is a higher binding energy. Its initial-state part is the change in the depth of the shell's Kohn–Sham level without a hole, and its final-state part is the rest, which is negative where the hole is better screened. Satellites, multiplets and vibrations are left out.", "method": "Plane-wave PAW DFT in VASP 6.6.1, in r²SCAN, HSE06 and PBEsol, all on that one structure, with a cutoff of 450 eV, real-space projectors, Gaussian smearing of 0.05 eV, a shifted 2×2 mesh, and the Coulomb kernel cut off across the vacuum. The PAW files are Si_GW, H, F, O and C. Each energy is the difference of two self-consistent total energies, with and without the hole (ΔSCF). The hole is spherical and has no spin, and the rest of the core is frozen. The runs have no spin. The electron leaves the slab. Our own classical correction turns the thin slab, with a hole in every cell, into a thick solid with one hole. It treats the hole as a charge in a layered dielectric (after Komsa and Pasquarello, Phys. Rev. Lett. 110, 095505, 2013), whose permittivity is the slab's own answer to a field in r²SCAN. With a hole the bands' fillings are held, with few or no empty bands, so VASP's warnings of too few bands and of their order are expected. The energy is minimised until a step gains under 3 meV, or for at most 16 steps (twice, if those still gain over 30), in PBEsol from the ground state's orbitals, and then in each other functional from the last one's. That aims at the state which grows out of the ground state, though where the hole pulls an empty level down, electrons can drift into it. HSE06 took one point of that mesh, plus r²SCAN's change from there to the whole mesh. Charges are Bader's, from critic2, and count the hole's own. They're only a rough guide to a shift, since a hole makes its atom's basin swell, and the border between two atoms of one element moves easily. So a species' gain of Bader electrons overstates what the hole draws from the slab, most of all where its atom is bonded to the surface. A bond here is a distance within about 0.4 Å of the sum of two covalent radii.", "scale": "The calculation gives only differences, so each functional is made to match one measured line of each element, which no shift depends on: O 1s at 539.9 eV in H2O gas (as given by Ozaki et al., 2016); C 1s at 290.84 eV in CH4 gas (as given by Wang and Chong, 2025); F 1s at 694.31 eV in HF gas (as given by Beach, 1985); Si 2p3/2 at 107.1 eV in SiH4 gas (our estimate from the 107.3 eV that Ozaki et al., 2016 give for Si 2p, which we take for the doublet's centre).", "known_errors": "Our lab check was on bare and ended faces of Si, Ge, diamond and SiC, small organic molecules on Si and Ge, and bare III–V faces. r²SCAN missed 31 measured shifts between two lines of one element in one sample by 0.12 eV on average, or 25% of their mean size (HSE06 by 0.12 eV and PBEsol by 0.14 eV), and by 0.6 at most, and had the right sign in 24 of the 25 of 0.2 eV or more. It missed 6 distances between lines of unlike elements by 0.17 eV on average, or 0.06% (HSE06 by 0.16 eV and PBEsol by 0.24 eV), and by 0.3 at most. In a change of those from one species or surface to another it missed by 0.23 eV, or 25% of the changes' mean size. That met our own marks. It had no case like this one, with such a species on this sort of substrate, so these values' errors may be larger. On the molecules by which we chose the PAW files, r²SCAN's shifts differed on average from those of all-electron PySCF, whose whole core relaxes, by 0.03 eV for O (2%; 8 molecules; 0.05 eV in the final-state part alone), 0.05 eV for C (1%; 10 molecules; 0.03 eV in the final-state part alone), 0.03 eV for F (3%; 8 molecules; 0.01 eV in the final-state part alone) and 0.18 eV for Si (7%; 6 molecules; 0.11 eV in the final-state part alone). In tests on a few insulators and semiconductors, a line moved by 0.03 eV on average and 0.16 at most with the holes twice as far apart, at the same coverage (21 holes, in PBEsol); by 0.03 eV on average and 0.10 at most with a thicker slab (9 holes, in PBEsol); by 0.01 eV on average and 0.08 at most with a finer k-mesh (15 holes, in PBEsol); by 0.03 eV on average and 0.13 at most with a cutoff of 600 eV and exact projectors (9 holes, in r²SCAN). No shift of a surface species from a free molecule was checked against measurements, and such a one also has the error of the face's vacuum level. The lines are for this coverage, and include the field of the species in the other cells. In three PBEsol tests outside metals, a quarter of the coverage moved a line by 0.14 to 0.37 eV, or 14 to 27% of the species' change to the vacuum level. A line also depends on its structure: bonds 0.02 Å shorter moved one molecule's Hf 4f by 0.22 eV.", "substrate": {"about": "Its own lines are of a hole on one atom near the clean slab's middle, which is only 6 Å under its outermost atoms, moved by their initial-state shifts to the mean of that element's atoms there.", "binding_energy_eV": {"Si 2p3/2": {"r²SCAN": 105.54, "HSE06": 105.72, "PBEsol": 105.63}}, "standard_deviation_of_those_atoms'_levels_in_r²SCAN_eV": {"Si": 0.11}, "electronic_permittivity_in_the_slab's_middle_in_r²SCAN": 11.2, "change_of_the_vacuum_level_from_the_clean_face's_in_r²SCAN_eV": 0.1}, "lines": [{"line": "O 1s", "atom": "O1", "which_is": "O in C5H2F6O2, bonded to C, and to Si of the surface", "atoms_like_it_with_itself": 1, "bond_lengths_ang": {"C": [1.43], "surface Si": [1.64]}, "hydrogen_bonds": ["accepted from O, 2.00 Å from the H"], "height_over_the_clean_face's_outermost_heavy_atom_ang": -0.2, "binding_energy_eV": {"r²SCAN": 538.48, "HSE06": 538.5, "PBEsol": 538.48}, "shifts": [{"from": "free Hhfac's O bonded to C", "eV": {"HSE06": -0.41, "PBEsol": -0.46}, "initial-state_part_in_r²SCAN_eV": 1.27, "final-state_part_in_r²SCAN_eV": -1.7}], "in_r²SCAN": {"bader_charge_without_and_with_the_hole_e": [-1.4, -0.82], "species'_gain_of_bader_electrons_with_the_hole": 0.27, "correction_for_the_hole's_images_already_included_eV": 2.71}}, {"line": "C 1s", "atom": "C2", "which_is": "C in C5H2F6O2, bonded to O and 2 C, and to Si of the surface", "atoms_like_it_with_itself": 1, "bond_lengths_ang": {"O": [1.43], "C": [1.5, 1.54], "surface Si": [1.96]}, "height_over_the_clean_face's_outermost_heavy_atom_ang": 0.2, "binding_energy_eV": {"r²SCAN": 292.81, "HSE06": 292.99, "PBEsol": 292.77}, "shifts": [{"from": "free Hhfac's C bonded to O and 2 C (the one at 294.47 eV in r²SCAN, 1.23, 1.43 and 1.54 Å from its heavy neighbours)", "eV": {"r²SCAN": -1.66, "HSE06": -1.74, "PBEsol": -1.59}, "initial-state_part_in_r²SCAN_eV": 0.4, "final-state_part_in_r²SCAN_eV": -2.06}], "in_r²SCAN": {"bader_charge_without_and_with_the_hole_e": [-0.01, -0.71], "species'_gain_of_bader_electrons_with_the_hole": 0.32, "correction_for_the_hole's_images_already_included_eV": 2.8}}, {"line": "F 1s", "atom": "F3", "which_is": "F in C5H2F6O2, bonded to C", "atoms_like_it_with_itself": 3, "bond_lengths_ang": {"C": [1.34]}, "height_over_the_clean_face's_outermost_heavy_atom_ang": 2.3, "binding_energy_eV": {"r²SCAN": 693.11, "HSE06": 693.13, "PBEsol": 693.06}, "shifts": [{"from": "free Hhfac's F bonded to C (the mean of 3 such atoms, at 694.56 eV in r²SCAN, which lie from 694.52 to 694.63)", "eV": {"r²SCAN": -1.45, "HSE06": -1.46, "PBEsol": -1.46}, "initial-state_part_in_r²SCAN_eV": -0.27, "final-state_part_in_r²SCAN_eV": -1.18}], "in_r²SCAN": {"bader_charge_without_and_with_the_hole_e": [-0.65, 0.08], "species'_gain_of_bader_electrons_with_the_hole": 0.11, "range_of_the_like_atoms'_initial-state_shifts_from_this_one_eV": [-0.02, 0.14], "correction_for_the_hole's_images_already_included_eV": 3.29}}, {"line": "F 1s", "atom": "F4", "which_is": "F in C5H2F6O2, bonded to C", "atoms_like_it_with_itself": 3, "bond_lengths_ang": {"C": [1.33]}, "height_over_the_clean_face's_outermost_heavy_atom_ang": 1.3, "binding_energy_eV": {"r²SCAN": 693.74, "HSE06": 693.76, "PBEsol": 693.64}, "shifts": [{"from": "free Hhfac's F bonded to C (the mean of 3 such atoms, at 694.42 eV in r²SCAN)", "eV": {"r²SCAN": -0.67, "HSE06": -0.72, "PBEsol": -0.73}, "initial-state_part_in_r²SCAN_eV": 0.7, "final-state_part_in_r²SCAN_eV": -1.37}], "in_r²SCAN": {"bader_charge_without_and_with_the_hole_e": [-0.66, 0.07], "species'_gain_of_bader_electrons_with_the_hole": 0.15, "range_of_the_like_atoms'_initial-state_shifts_from_this_one_eV": [-0.12, 0.12], "correction_for_the_hole's_images_already_included_eV": 3.01}}, {"line": "O 1s", "atom": "O5", "which_is": "O in C5H2F6O2, bonded to H and C", "atoms_like_it_with_itself": 1, "bond_lengths_ang": {"H": [0.97], "C": [1.33]}, "hydrogen_bonds": ["donated to O, 2.00 Å from the H"], "height_over_the_clean_face's_outermost_heavy_atom_ang": 2.0, "binding_energy_eV": {"r²SCAN": 539.28, "HSE06": 539.25, "PBEsol": 539.22}, "shifts": [{"from": "free Hhfac's O bonded to H and C", "eV": {"r²SCAN": -1.16, "HSE06": -1.16, "PBEsol": -1.18}, "initial-state_part_in_r²SCAN_eV": -0.04, "final-state_part_in_r²SCAN_eV": -1.12}], "in_r²SCAN": {"bader_charge_without_and_with_the_hole_e": [-1.18, -0.71], "species'_gain_of_bader_electrons_with_the_hole": 0.17, "correction_for_the_hole's_images_already_included_eV": 3.1}}, {"line": "C 1s", "atom": "C6", "which_is": "C in C5H2F6O2, bonded to 3 F and C", "atoms_like_it_with_itself": 1, "bond_lengths_ang": {"F": [1.34, 1.34, 1.34], "C": [1.52]}, "height_over_the_clean_face's_outermost_heavy_atom_ang": 2.7, "binding_energy_eV": {"r²SCAN": 297.77, "HSE06": 298.02, "PBEsol": 297.55}, "shifts": [{"from": "free Hhfac's C bonded to 3 F and C (the one at 299.11 eV in r²SCAN, 1.34, 1.34, 1.34 and 1.52 Å from its heavy neighbours)", "eV": {"r²SCAN": -1.34, "HSE06": -1.34, "PBEsol": -1.34}, "initial-state_part_in_r²SCAN_eV": -0.19, "final-state_part_in_r²SCAN_eV": -1.15}], "in_r²SCAN": {"bader_charge_without_and_with_the_hole_e": [1.9, 0.86], "species'_gain_of_bader_electrons_with_the_hole": 0.14, "correction_for_the_hole's_images_already_included_eV": 3.31}}, {"line": "C 1s", "atom": "C7", "which_is": "C in C5H2F6O2, bonded to 3 F and C", "atoms_like_it_with_itself": 1, "bond_lengths_ang": {"F": [1.33, 1.33, 1.36], "C": [1.54]}, "height_over_the_clean_face's_outermost_heavy_atom_ang": 1.1, "binding_energy_eV": {"r²SCAN": 297.78, "HSE06": 298.06, "PBEsol": 297.55}, "shifts": [{"from": "free Hhfac's C bonded to 3 F and C (the one at 298.76 eV in r²SCAN, 1.32, 1.34, 1.35 and 1.54 Å from its heavy neighbours)", "eV": {"r²SCAN": -0.97, "HSE06": -0.99, "PBEsol": -1.0}, "initial-state_part_in_r²SCAN_eV": 0.72, "final-state_part_in_r²SCAN_eV": -1.69}], "in_r²SCAN": {"bader_charge_without_and_with_the_hole_e": [1.85, 0.89], "species'_gain_of_bader_electrons_with_the_hole": 0.22, "correction_for_the_hole's_images_already_included_eV": 2.97}}, {"line": "C 1s", "atom": "C8", "which_is": "C in C5H2F6O2, bonded to O and 2 C", "atoms_like_it_with_itself": 1, "bond_lengths_ang": {"O": [1.33], "C": [1.34, 1.52]}, "height_over_the_clean_face's_outermost_heavy_atom_ang": 1.8, "binding_energy_eV": {"r²SCAN": 292.51, "HSE06": 292.65, "PBEsol": 292.45}, "shifts": [{"from": "free Hhfac's C bonded to O and 2 C (the one at 294.33 eV in r²SCAN, 1.31, 1.36 and 1.52 Å from its heavy neighbours)", "eV": {"r²SCAN": -1.81, "HSE06": -1.83, "PBEsol": -1.81}, "initial-state_part_in_r²SCAN_eV": -0.33, "final-state_part_in_r²SCAN_eV": -1.48}], "in_r²SCAN": {"bader_charge_without_and_with_the_hole_e": [0.54, -0.49], "species'_gain_of_bader_electrons_with_the_hole": 0.21, "correction_for_the_hole's_images_already_included_eV": 3.05}}, {"line": "C 1s", "atom": "C9", "which_is": "C in C5H2F6O2, bonded to H and 2 C", "atoms_like_it_with_itself": 1, "bond_lengths_ang": {"H": [1.08], "C": [1.34, 1.5]}, "height_over_the_clean_face's_outermost_heavy_atom_ang": 1.0, "binding_energy_eV": {"r²SCAN": 290.37, "HSE06": 290.46, "PBEsol": 290.39}, "shifts": [{"from": "free Hhfac's C bonded to H and 2 C", "eV": {"r²SCAN": -1.42, "HSE06": -1.38, "PBEsol": -1.42}, "initial-state_part_in_r²SCAN_eV": 0.22, "final-state_part_in_r²SCAN_eV": -1.64}], "in_r²SCAN": {"bader_charge_without_and_with_the_hole_e": [0.02, -1.21], "species'_gain_of_bader_electrons_with_the_hole": 0.2, "correction_for_the_hole's_images_already_included_eV": 3.03}}, {"line": "Si 2p3/2", "atom": "Si10", "which_is": "surface Si bonded to F and 2 Si, and to C of the species", "atoms_like_it_with_itself": 1, "bond_lengths_ang": {"F": [1.61], "Si": [2.36, 2.36], "species C": [1.96]}, "height_over_the_clean_face's_outermost_heavy_atom_ang": -1.3, "binding_energy_eV": {"r²SCAN": 107.1, "HSE06": 107.28, "PBEsol": 107.03}, "shifts": [{"from": "the substrate's own line", "eV": {"r²SCAN": 1.56, "HSE06": 1.56, "PBEsol": 1.4}, "initial-state_part_in_r²SCAN_eV": 0.95, "final-state_part_in_r²SCAN_eV": 0.61}], "in_r²SCAN": {"bader_charge_without_and_with_the_hole_e": [1.44, 0.39], "correction_for_the_hole's_images_already_included_eV": 2.53}}, {"line": "Si 2p3/2", "atom": "Si11", "which_is": "surface Si bonded to F and 2 Si, and to O of the species", "atoms_like_it_with_itself": 1, "bond_lengths_ang": {"F": [1.6], "Si": [2.34, 2.37], "species O": [1.64]}, "height_over_the_clean_face's_outermost_heavy_atom_ang": -1.4, "binding_energy_eV": {"r²SCAN": 107.63, "HSE06": 107.79, "PBEsol": 107.5}, "shifts": [{"from": "the substrate's own line", "eV": {"r²SCAN": 2.08, "HSE06": 2.07, "PBEsol": 1.87}, "initial-state_part_in_r²SCAN_eV": 1.26, "final-state_part_in_r²SCAN_eV": 0.82}], "in_r²SCAN": {"bader_charge_without_and_with_the_hole_e": [1.61, 0.9], "correction_for_the_hole's_images_already_included_eV": 2.5}}], "agreement_of_the_functionals": {"shifts_whose_sign_they_agree_on": 11, "shifts_whose_sign_they_disagree_on": 0, "their_mean_span": "0.07 eV, or 5% of the shifts' mean size"}, "clean_face's_top_atoms'_binding_energies_in_r²SCAN_eV": ["F bonded to Si, 0.0 Å deep: 691.65", "Si bonded to F and 3 Si, 1.5 Å deep: 106.64", "Si bonded to 4 Si, 2.7 Å deep: 105.44"], "structure": {"about": "In Å, with z along the outward normal. The atoms with lines are numbered, and the rest of the species and the slab's nearest atoms follow.", "cell_ang": [[10.872, 0.0, 0.0], [0.0, 10.872, 0.0], [0.0, 0.0, 25.0]], "atoms": ["O1 0.00 0.00 0.00", "C2 -1.09 0.83 0.39", "F3 2.08 3.55 2.54", "F4 -3.13 0.57 1.57", "O5 1.27 0.89 2.28", "C6 0.87 3.10 2.90", "C7 -1.98 -0.05 1.29", "C8 0.46 1.92 2.05", "C9 -0.59 1.99 1.21", "Si10 -2.08 1.59 -1.11", "Si11 0.60 -0.99 -1.16", "F -1.38 -0.38 2.43", "F -2.27 -1.21 0.66", "F 0.95 2.74 4.19", "F 0.01 4.12 2.81", "H -1.16 2.91 1.20", "H 1.05 0.16 1.69", "F 1.55 -1.97 -0.33", "F -3.10 2.64 -0.44", "Si 1.98 0.32 -2.52", "Si -0.67 2.92 -2.46", "Si -3.43 0.17 -2.43", "Si -0.82 -2.42 -2.42", "F 0.76 4.45 0.17", "F -2.26 -3.85 0.22", "F -4.91 -1.29 0.20", "Si -4.38 -1.66 -1.27", "Si -2.64 -3.37 -1.26", "F 3.23 1.70 0.23", "Si 1.14 3.87 -1.28"]}, "run_times": ["the ground state of a slab in VASP, in PBEsol and then r²SCAN, with its answer to a field (95 atoms): 819 s on 16 vCPUs (AMD EPYC).", "the ground state of a slab in VASP, in PBEsol and then r²SCAN and then HSE06 (95 atoms): 891 s on 16 vCPUs (AMD EPYC).", "a core hole of a slab in VASP, in PBEsol and then r²SCAN, 11 runs (95 atoms): 260 to 527 s each on 16 vCPUs (AMD EPYC, Intel Xeon).", "a core hole of a slab in VASP, in PBEsol and then r²SCAN and then HSE06, 11 runs (95 atoms): 438 to 854 s each on 16 vCPUs (AMD EPYC, Intel Xeon)."]}